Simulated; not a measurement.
{"material": "amorphous Ga₀.₅Si₀.₅O₁.₅N₀.₁₇ on 4H-SiC", "family": "amorphous insulators on GaN and silicon carbide", "design": {"channel": "4H-SiC", "host": "Si", "guest": "Ga", "share": 0.5, "nitrogen": 0.1}, "what": "one cell of amorphous Ga₀.₅Si₀.₅O₁.₅N₀.₁₇", "formula": "Ga23N7O70Si23", "method": "Quenched from the melt with the learned potential PET-MAD, which also gave the vibrations, and relaxed with its cell in r²SCAN (our DFT code). The gap with vibrations is from one snapshot, so its difference from the gap at rest is noisy. A gap is at Γ. It passes over one filled level for every 20 anions, and up to as many empty ones that are spread over fewer than ten atoms. The optical permittivity is from r²SCAN in VASP.", "check_against_measurements": {"summary": "Barriers for holes were compared with 18 photoemission values from three groups, mostly of simple oxides on GaN. A change of insulator within one group's values was 0.63 eV off, against 1.03 eV for predicting no change, but among the metal oxides alone it was hardly better than predicting no change. Barriers for electrons failed the same check (1.6 eV off, no better than no change), and oxynitrides, the interface's own dipole and the other properties are unchecked.", "properties": {"barrier for holes": {"bar": "missed, with an error in a change of 0.63 eV, where 0.5 was allowed and predicting no change gives 1.03", "least_change_taken_as_resolved": "0.65 eV"}}, "failed": {"barrier for electrons": "an error in a change of 1.63 eV, against a bar of 0.50 and 1.60 for predicting no change"}}, "known_limit": "Against 12 measured cases on GaN and SiC, ten of this method's conduction edges were within about 0.8 eV, as often high as low. MgO's was about 3 eV too low, and that of an oxide of Al and Ti 1.5 eV too high. So a change in the barrier for electrons between insulators was no better than predicting none.", "caveats": ["By our own rule, a cell is partly crystallised if its cations' strongest Bragg peak is over half a perfect crystal's. Glassy ones have 0.15 to 0.4 of it, and some lie between.", "The hybrid's gaps of these glasses can miss those of real films by about 2 eV either way. Silica's is 9.9 eV against a measured 8.9 (Afanas'ev and Stesmans, 2000), and MgO's barriers on GaN are 2.3 eV for holes and 0.1 for electrons, against a measured 1.2 and 2.8 (Supardan and colleagues, 2019)."], "quench_ps": 14.7, "partly_crystallised": false, "density_g_cm3": 3.21, "optical_permittivity_zz": 2.575, "gap_ev": {"r2scan": 3.398, "hse06": 4.416, "dielectric_dependent_pbe0": 6.443, "dielectric_dependent_pbe0_with_vibrations": 6.205}, "cations": {"Ga": {"anions_around": 4.391, "median_bond_angstrom": 1.907}, "Si": {"anions_around": 4.0, "median_bond_angstrom": 1.626}}, "largest_force_left_ev_angstrom": 0.025, "structure_from_learned_potential": {"lattice_angstrom": [[12.166, 0.0, 0.0], [0.0, 12.166, 0.0], [0.0, 0.0, 12.166]], "sites_fractional": [["O", 0.0789, 0.2702, 0.0941], ["O", 0.0477, 0.7841, 0.5115], ["N", 0.4849, 0.5159, 0.193], ["O", 0.4191, 0.446, 0.7837], ["Ga", 0.6154, 0.419, 0.531], ["O", 0.4596, 0.4042, 0.5616], ["Ga", 0.3689, 0.3788, 0.4327], ["O", 0.5134, 0.1127, 0.5788], ["Ga", 0.2202, 0.2233, 0.8213], ["O", 0.3553, 0.6899, 0.2337], ["O", 0.0165, 0.2155, 0.2888], ["O", 0.0054, 0.6203, 0.1109], ["Si", 0.425, 0.8472, 0.5257], ["N", 0.9393, 0.0707, 0.9439], ["Ga", 0.8552, 0.7805, 0.8134], ["N", 0.0864, 0.1451, 0.548], ["Ga", 0.7381, 0.279, 0.209], ["Ga", 0.2982, 0.4695, 0.8722], ["Ga", 0.2894, 0.8924, 0.7278], ["Ga", 0.223, 0.2312, 0.5521], ["Si", 0.1117, 0.0443, 0.6484], ["O", 0.7768, 0.4519, 0.5099], ["Si", 0.1007, 0.3372, 0.9815], ["Si", 0.8935, 0.4889, 0.5749], ["O", 0.4643, 0.0295, 0.9952], ["Ga", 0.2594, 0.766, 0.3151], ["Si", 0.7796, 0.9935, 0.4458], ["O", 0.1655, 0.7891, 0.6988], ["Ga", 0.0654, 0.6448, 0.4704], ["O", 0.5892, 0.0765, 0.1702], ["O", 0.6874, 0.1856, 0.3174], ["Si", 0.612, 0.0756, 0.2996], ["O", 0.6214, 0.5605, 0.982], ["O", 0.3161, 0.7013, 0.8364], ["O", 0.9465, 0.7484, 0.7014], ["O", 0.8572, 0.2173, 0.1321], ["Si", 0.6807, 0.788, 0.5328], ["Ga", 0.2965, 0.6169, 0.4863], ["O", 0.3861, 0.9664, 0.482], ["O", 0.3444, 0.7633, 0.4528], ["O", 0.725, 0.7972, 0.2361], ["O", 0.9977, 0.406, 0.6179], ["Si", 0.5373, 0.4049, 0.2578], ["Si", 0.3269, 0.6955, 0.969], ["N", 0.7372, 0.0991, 0.5214], ["O", 0.5911, 0.5181, 0.658], ["O", 0.6887, 0.9776, 0.3445], ["O", 0.9458, 0.5589, 0.4744], ["O", 0.2595, 0.9874, 0.0565], ["O", 0.7177, 0.699, 0.4396], ["O", 0.7566, 0.5889, 0.2637], ["Ga", 0.4925, 0.5824, 0.0546], ["Si", 0.1998, 0.88, 0.1065], ["O", 0.0578, 0.2546, 0.8854], ["O", 0.3964, 0.8257, 0.6516], ["O", 0.8425, 0.5342, 0.6862], ["O", 0.3702, 0.5924, 0.6281], ["O", 0.2294, 0.3789, 0.4911], ["N", 0.2178, 0.757, 0.0345], ["Si", 0.6401, 0.1451, 0.6054], ["O", 0.8134, 0.3404, 0.3257], ["Si", 0.9517, 0.5061, 0.0733], ["Si", 0.7335, 0.8401, 0.1105], ["Si", 0.6867, 0.6935, 0.3095], ["O", 0.7605, 0.7303, 0.0408], ["Si", 0.9774, 0.279, 0.1816], ["O", 0.9086, 0.2505, 0.4906], ["Ga", 0.1598, 0.4353, 0.6427], ["O", 0.6584, 0.2787, 0.5638], ["O", 0.2377, 0.0095, 0.6457], ["N", 0.6814, 0.0902, 0.9734], ["O", 0.7624, 0.6558, 0.8479], ["O", 0.8332, 0.5263, 0.0156], ["O", 0.393, 0.5419, 0.3952], ["O", 0.5556, 0.8289, 0.5061], ["O", 0.1814, 0.648, 0.3754], ["O", 0.3039, 0.1402, 0.9043], ["Ga", 0.9547, 0.9266, 0.9927], ["Ga", 0.9802, 0.2498, 0.6227], ["Ga", 0.066, 0.7278, 0.0294], ["Si", 0.4533, 0.4932, 0.6665], ["O", 0.2271, 0.3491, 0.9369], ["O", 0.8313, 0.9348, 0.0917], ["O", 0.0982, 0.0915, 0.7773], ["Ga", 0.2396, 0.6523, 0.7187], ["Si", 0.0413, 0.8144, 0.6393], ["O", 0.1686, 0.5844, 0.5786], ["Ga", 0.7651, 0.2359, 0.4479], ["O", 0.6132, 0.4413, 0.3746], ["O", 0.3411, 0.1873, 0.473], ["Ga", 0.9892, 0.139, 0.4166], ["O", 0.6175, 0.3482, 0.1681], ["O", 0.0353, 0.4516, 0.9817], ["O", 0.7873, 0.9095, 0.8301], ["Ga", 0.713, 0.034, 0.8337], ["Si", 0.5841, 0.0218, 0.0485], ["O", 0.4469, 0.7225, 0.0185], ["Ga", 0.7136, 0.6035, 0.7099], ["O", 0.9004, 0.0211, 0.3959], ["N", 0.2027, 0.2935, 0.6911], ["Si", 0.7399, 0.6152, 0.9775], ["O", 0.3373, 0.555, 0.989], ["O", 0.498, 0.0935, 0.3608], ["O", 0.0632, 0.8824, 0.0903], ["O", 0.6894, 0.7368, 0.6534], ["Si", 0.9901, 0.1455, 0.8408], ["O", 0.6575, 0.1234, 0.7334], ["O", 0.9637, 0.7894, 0.9276], ["O", 0.5541, 0.6833, 0.3135], ["Ga", 0.8187, 0.0952, 0.037], ["O", 0.7714, 0.8842, 0.5207], ["O", 0.3258, 0.9259, 0.8639], ["Si", 0.4326, 0.0902, 0.4755], ["Ga", 0.7706, 0.4788, 0.3576], ["O", 0.2145, 0.8813, 0.2391], ["O", 0.9439, 0.4113, 0.1708], ["O", 0.912, 0.191, 0.7434], ["Si", 0.445, 0.611, 0.2851], ["O", 0.62, 0.8937, 0.0684], ["O", 0.0228, 0.9466, 0.6456], ["O", 0.4433, 0.33, 0.3153], ["O", 0.1897, 0.5187, 0.7754], ["Si", 0.3379, 0.0217, 0.9522]]}, "structure_after_r2scan": {"lattice_angstrom": [[11.836, -0.099, -0.183], [-0.099, 12.432, 0.477], [-0.183, 0.477, 12.213]], "sites_fractional": [["O", 0.0919, 0.2665, 0.1031], ["O", 0.0461, 0.7994, 0.5117], ["N", 0.4844, 0.518, 0.1951], ["O", 0.4189, 0.4414, 0.7808], ["Ga", 0.6215, 0.4104, 0.5388], ["O", 0.4618, 0.403, 0.5643], ["Ga", 0.3674, 0.3891, 0.4338], ["O", 0.5185, 0.0973, 0.5965], ["Ga", 0.2185, 0.2317, 0.8213], ["O", 0.3499, 0.686, 0.2185], ["O", 0.0266, 0.2167, 0.3014], ["O", 0.0357, 0.6022, 0.086], ["Si", 0.4116, 0.8468, 0.5184], ["N", 0.91, 0.0675, 0.93], ["Ga", 0.8358, 0.7795, 0.7998], ["N", 0.0934, 0.1415, 0.5574], ["Ga", 0.7409, 0.2793, 0.2109], ["Ga", 0.3009, 0.4732, 0.8667], ["Ga", 0.289, 0.8726, 0.7414], ["Ga", 0.2241, 0.2352, 0.5588], ["Si", 0.1097, 0.0378, 0.6593], ["O", 0.7791, 0.451, 0.513], ["Si", 0.1035, 0.327, 0.9825], ["Si", 0.8938, 0.5009, 0.5756], ["O", 0.4584, 0.0364, 0.0069], ["Ga", 0.261, 0.7725, 0.287], ["Si", 0.7813, 0.9935, 0.4626], ["O", 0.1482, 0.7803, 0.7094], ["Ga", 0.0603, 0.6691, 0.4639], ["O", 0.5759, 0.0612, 0.1862], ["O", 0.7029, 0.173, 0.3152], ["Si", 0.6111, 0.0728, 0.3116], ["O", 0.6189, 0.5517, 0.9873], ["O", 0.323, 0.7181, 0.8209], ["O", 0.9229, 0.7518, 0.6882], ["O", 0.865, 0.2177, 0.1392], ["Si", 0.6761, 0.7901, 0.5454], ["Ga", 0.2972, 0.6284, 0.4711], ["O", 0.3797, 0.971, 0.488], ["O", 0.3509, 0.7713, 0.4266], ["O", 0.7258, 0.799, 0.244], ["O", 0.0008, 0.4197, 0.6095], ["Si", 0.5332, 0.4034, 0.2627], ["Si", 0.3315, 0.7025, 0.9549], ["N", 0.7417, 0.0959, 0.5322], ["O", 0.5992, 0.5085, 0.6605], ["O", 0.6831, 0.9724, 0.3657], ["O", 0.938, 0.5826, 0.4766], ["O", 0.2398, 0.9935, 0.0044], ["O", 0.7098, 0.7086, 0.4541], ["O", 0.7602, 0.5996, 0.2839], ["Ga", 0.4903, 0.5814, 0.0532], ["Si", 0.1955, 0.8839, 0.0698], ["O", 0.0704, 0.2317, 0.9015], ["O", 0.3527, 0.8009, 0.6301], ["O", 0.8456, 0.5338, 0.6883], ["O", 0.3806, 0.5906, 0.6152], ["O", 0.2289, 0.3828, 0.4954], ["N", 0.2213, 0.7654, 0.008], ["Si", 0.6482, 0.138, 0.6178], ["O", 0.8108, 0.3425, 0.3275], ["Si", 0.9626, 0.4965, 0.0656], ["Si", 0.728, 0.8333, 0.1141], ["Si", 0.6865, 0.697, 0.3238], ["O", 0.7461, 0.7251, 0.0488], ["Si", 0.9896, 0.2768, 0.1884], ["O", 0.9172, 0.2527, 0.4967], ["Ga", 0.161, 0.4471, 0.6338], ["O", 0.6602, 0.2695, 0.5638], ["O", 0.2353, 0.996, 0.6651], ["N", 0.6835, 0.0916, 0.9934], ["O", 0.7593, 0.6496, 0.8539], ["O", 0.8346, 0.5282, 0.0283], ["O", 0.3839, 0.544, 0.3896], ["O", 0.5472, 0.8318, 0.5224], ["O", 0.1711, 0.6701, 0.3627], ["O", 0.3261, 0.1437, 0.8662], ["Ga", 0.9251, 0.9123, 0.9673], ["Ga", 0.002, 0.2616, 0.6272], ["Ga", 0.0675, 0.7264, 0.0057], ["Si", 0.458, 0.4894, 0.6627], ["O", 0.23, 0.3494, 0.9326], ["O", 0.8328, 0.9219, 0.0919], ["O", 0.0889, 0.0836, 0.7823], ["Ga", 0.251, 0.6628, 0.6977], ["Si", 0.0299, 0.8168, 0.6392], ["O", 0.1731, 0.5979, 0.5648], ["Ga", 0.77, 0.2316, 0.453], ["O", 0.6102, 0.4351, 0.3783], ["O", 0.346, 0.1895, 0.4917], ["Ga", 0.9927, 0.1409, 0.4319], ["O", 0.6114, 0.3465, 0.178], ["O", 0.0231, 0.4304, 0.9703], ["O", 0.7886, 0.9043, 0.8529], ["Ga", 0.7378, 0.0443, 0.8597], ["Si", 0.5808, 0.0208, 0.0628], ["O", 0.4545, 0.7214, 0.01], ["Ga", 0.7161, 0.5954, 0.7179], ["O", 0.902, 0.025, 0.409], ["N", 0.1737, 0.2974, 0.6881], ["Si", 0.7373, 0.6142, 0.9854], ["O", 0.3355, 0.5624, 0.9751], ["O", 0.5042, 0.1064, 0.3779], ["O", 0.056, 0.8752, 0.0605], ["O", 0.6852, 0.7324, 0.6682], ["Si", 0.9865, 0.1448, 0.8393], ["O", 0.6752, 0.1213, 0.746], ["O", 0.9522, 0.7784, 0.9128], ["O", 0.5509, 0.6798, 0.3169], ["Ga", 0.8263, 0.0915, 0.0577], ["O", 0.7722, 0.8834, 0.5417], ["O", 0.3687, 0.9307, 0.8501], ["Si", 0.4343, 0.0916, 0.4899], ["Ga", 0.7684, 0.4741, 0.359], ["O", 0.2295, 0.8877, 0.199], ["O", 0.9589, 0.4061, 0.1719], ["O", 0.9173, 0.2126, 0.7441], ["Si", 0.4423, 0.61, 0.2781], ["O", 0.6121, 0.8927, 0.0758], ["O", 0.0134, 0.9453, 0.6509], ["O", 0.4306, 0.3345, 0.3197], ["O", 0.1987, 0.5267, 0.7606], ["Si", 0.3482, 0.026, 0.9277]]}, "run_times": ["r²SCAN and HSE06 on the channel's crystal in our DFT code (8 atoms): 8 s on 16 vCPUs (Intel Xeon).", "melt, quench and vibrations of the glass with PET-MAD, 6 runs (123 atoms): 1,172 to 3,433 s each on 4 vCPUs (AMD EPYC, Intel Xeon).", "r²SCAN relaxation of the glass in our DFT code, 6 runs (123 atoms): 211 to 495 s each on 16 vCPUs (AMD EPYC, Intel Xeon).", "levels of the glass in our DFT code, once with HSE06 and twice with dielectric-dependent PBE0, 6 runs (123 atoms): 395 to 811 s each on 16 vCPUs (AMD EPYC, Intel Xeon).", "melt and quench of the insulator on the channel with PET-MAD, 10 runs (292 atoms): 1,325 to 2,921 s each on 16 vCPUs (AMD EPYC).", "r²SCAN relaxation of the stack in our DFT code, 10 runs (388 atoms): 218 to 631 s each on 16 vCPUs (Intel Xeon)."]}